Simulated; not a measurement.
{"formula": "CaI2", "space_group": "P-3m1", "property": "a U for most anions' p and metals' d shells, and the gap", "method": {"name": "ACBN0, starting from the crystal as relaxed in r²SCAN+rVV10", "program": "Octopus 16.4; Quantum ESPRESSO 7.5", "run_in": "PBEsol+U by ACBN0", "as_run": ["Octopus calculated a U, less its J, for each shell below, from its own orbitals and occupations by ACBN0, self-consistently in PBEsol, without spin or spin–orbit coupling and with no atom moved."], "by_quantity": ["band gap: PBEsol with ACBN0's U's"], "in_general": "ACBN0 gives most anions' p shells and most metals' filled or filling d shells a U, from their Hartree–Fock energy, self-consistently in PBEsol without spin–orbit coupling. Its orbitals aren't orthogonalised, which can change gaps by 1 eV. A magnet starts from its ground state's order, and its orbitals' states aren't searched. On 67 crystals, four magnetic, our tests missed measured gaps by 0.5 eV on average, and by up to 2.4. Octopus calculates the U's and the bands, and Quantum ESPRESSO checks the gap with the same U's. Our own scripts read the gaps from them."}, "notes": ["Octopus calculated a U, less its J, for each shell below, from its own orbitals and occupations by ACBN0, self-consistently in PBEsol, without spin or spin–orbit coupling and with no atom moved.", "Hubbard U: I 5p 5.33 eV. No other shell gets one. A state counts towards a U by its share on that shell, so the U is smaller, often by half, where the shell's band mixes with another.", "The band edges were sought on the k-mesh, and at the ground state's own edges and nearest valleys."], "values": {"band_gap_by_ACBN0_in_eV": 4.91, "mean_U_of_the_most_electronegative_anion's_p_shell_by_ACBN0_in_eV": 5.3}, "structure": {"cell": {"a": 4.468, "c": 6.973}, "sites": [["Ca", "1a", 0, 0, 0], ["I", "2d", "1/3", "2/3", 0.2541]], "relaxed_in": "r²SCAN+rVV10", "starting_structure": "a calculated one from the Materials Project"}, "notes_on_the_results": {"notes": ["Band gap: those U's give 4.91 eV (Quantum ESPRESSO, which checks it, gives 4.94 eV). It is indirect, and the least direct one is 5.72 eV. In plain PBEsol, on the same structure, the gap is 3.39 eV."]}, "run_times": {"this_calculation": ["Octopus, PBEsol ACBN0 self-consistent DFT+U ground state with a second run without U (3 atoms, 32 k-points, 26×26×42 real-space grid): 76 s on 16 vCPUs (AMD EPYC)."]}}